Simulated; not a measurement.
{"formula": "CaMoO4", "space_group": "I4_1/a", "property": "surface energy and band edges", "of": {"face": "(1 1 2)", "termination": "O, with O at 0.93 Å beneath it as cut"}, "method": {"name": "r²SCAN on a slab, with HSE06 for the band edges that are marked so", "program": "dft", "known_error": "In our tests on ten faces, ionisation energies were on average 0.4 eV off in HSE06 and 0.8 in r²SCAN, and up to 1.1 and 1.7 too low (MgO), and seven faces' affinities 0.3 and 0.4 eV off on average, and up to 0.9 and 1.2; the surface energy is untested."}, "notes": ["The band edges are the crystal's own, and leave out the face's states in the gap.", "The cut isn't flat, but goes round some atoms.", "The cut breaks 16.0 Ca–O (2.44 to 2.46 Å) bonds per nm², for the two new faces together.", "The slab is bare and stoichiometric. A learned potential (PET-OMat) chose its cut and starting positions, from which r²SCAN relaxed it, with its middle held. A reconstruction may have been missed.", "The remaining notes are on the crystal's structure and ground state.", "In a wide-gap oxide of Ti, V, Nb, Ta, Mo or W, the gap in r²SCAN is typically 0 to 15% below the measured edge of absorption, by our tests."], "caution": "The crystal's structure or ground state is in some doubt; see the notes after the results.", "structure": {"origin_choice": 2, "cell": {"a": 5.226, "c": 11.383}, "sites": [["Ca", "4a", 0, 0.25, 0.125], ["Mo", "4b", 0, 0.25, 0.625], ["O", "16f", 0.1506, 0.0075, 0.7097]], "relaxed_in": "r²SCAN", "starting_structure": "a measured one from the Crystallography Open Database", "slab": {"atoms": 72, "thickness_A": 18.6, "surface_cell": {"a": 6.79, "b": 7.39, "gamma": 90.0}}}, "values": {"surface_energy_J_per_m2": 0.63, "ionisation_energy_eV": 7.76, "electron_affinity_eV": 3.96, "ionisation_energy_hse06_eV": 8.52, "electron_affinity_hse06_eV": 3.64, "gap_at_face_eV": 3.63, "filled_surface_states_above_valence_top_eV": 0.18, "tensile_surface_stress_averaged_over_directions_N_per_m": 0.6, "outer_atoms_move_out_from_slab_middle_A": {"O": -0.04}}, "ground_state": {"method": "r²SCAN", "program": "dft", "energy_above_hull_meV_per_atom": 0, "magnetic_order": "none"}, "notes_on_the_results": {"notes": ["The remaining notes are on the crystal's structure and ground state.", "Learned potentials relaxed some other structures of this formula and put them higher, and DFT didn't calculate them, so one may still be lower."]}, "run_times": {"this_property": ["The learned potential PET-OMat, first guess at the structure, which DFT may not use (12 atoms): 11 s on 4 vCPUs (Intel Xeon).", "The learned potential PET-OMat, screening and relaxations of candidate slabs, 3 runs (at most 128 atoms): from 94 s (1 face) to 7.5 min (12 faces) on 16 vCPUs (Intel Xeon), summing to 11 min.", "r²SCAN relaxation in a fixed cell, 8 runs (cell with vacuum): from 40 s (24 atoms, 16 k-points, 4 steps) to 3.5 min (72 atoms, 9 k-points, 4 steps) on 16 vCPUs, summing to 14 min.", "r²SCAN single point, 7 runs: from 6 s (12 atoms, 72 k-points) to 27 s (24 atoms, 16 k-points, cell with vacuum) on 4 vCPUs, summing to 1.7 min.", "r²SCAN single point, 8 runs (cell with vacuum): from 13 s (36 atoms, 12 k-points) to 57 s (72 atoms, 9 k-points) on 16 vCPUs (AMD EPYC), summing to 4.5 min.", "r²SCAN single point with band energies, 4 runs (cell with vacuum): from 19 s (36 atoms, 16 k-points, bands at 38 k-points) to 2.7 min (72 atoms, 9 k-points, bands at 20 k-points) on 16 vCPUs (AMD EPYC), summing to 6.4 min.", "r²SCAN single point with band energies, 2 runs (12 atoms, bands at 1 k-point): 4 s (32 k-points) and 5 s (4×4×4 k-mesh) on 4 vCPUs.", "HSE06 single point, 5 runs: from 10 s (12 atoms, 32 k-points) to 13 min (48 atoms, 4 k-points, cell with vacuum) on 16 vCPUs, summing to 23 min.", "Together these used 16 vCPU-hours.", "These runs were for 4 cuts of its faces together."]}}